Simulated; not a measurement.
{"series": "A molecule breaks one of a surface atom's bonds (the etchant: H₂O; the proton's relay: none; the surface: α-cristobalite SiO₂(101) with 4.9 single silanols per nm²; the site: 1; the atom's end groups at first: (OH); the kind of bond: one to the solid; the earlier steps' gas: H₂O)", "what_changes": "the number of earlier steps on that atom", "about": "These values are gathered from the members' own records, and the series may have further members that aren't given here. A pair of members is compared in the methods that have both. The methods disagree on it if two put it in opposite orders, each by more than any stated margin, and it's otherwise too close to tell if one is within that margin. Signs are counted likewise. A percentage is null where the mean size is within the margin. Agreement between methods doesn't show that they're right.", "quantities": [{"quantity": "the barrier from the lowest earlier minimum on the surface to the saddle, in eV", "methods_and_checks": ["Plane-wave PAW DFT on slabs in VASP 6.6.1, with no zero-point terms. A learned potential proposed the structures, r²SCAN+rVV10 converged them, and any other method is a single point on those. Where 17 saddles from the same search were set against experiments, mostly for small molecules on silicon and metals, r²SCAN+rVV10's energy from the gas was off by 0.38 eV on average (70% of their mean size), and too low in 16. Against seven measured activation energies of eliminations from silanes, halodisilanes and germanes in the gas, r²SCAN+rVV10 with zero-point terms was off by 0.18 eV on average (8%), and missed our mark on the changes between like reactions (0.28 eV off, or about 100% of their mean size). On those molecules ωB97M-V (7%) and CCSD(T) (5%) met our marks. The highest step of one atom's removal didn't predict the measured activation energies of eight whole etches of Si and SiO₂, and missed our mark. Three of those, all by halogens or their atoms, had a stage for which no path to a stable product was found, and the other five were off by 0.8 eV on average (about 80%). These checks, and any counts of repeated searches, are from calculations in our DFT code, another code. The quickest 26 of 28 steps that were searched afresh in both codes had the same sort of outcome, though in one a search found only a part of the path. Their r²SCAN+rVV10 barriers and other energies differed by a mean 0.018 eV (under 2%), and by at most 0.05 eV but for two reaction energies (0.13 and 0.28 eV), whose searches probably found different products. The other 2 weren't compared. RPBE has no dispersion term, so can put a state that dispersion binds, as it does a large adsorbed molecule, far too high. The methods' agreement is therefore also counted without it. A value “on a cluster” is a hybrid's on the slab, corrected to the named method on a cluster that is cut from it, and so isn't independent of that hybrid's."], "members": [{"member": "1, (*O)₂Si(OH)₂, bond to *O (a back bond)", "note": "Its own record lists a doubt.", "r²SCAN+rVV10": 1.4, "CCSD(T) on a cluster": 1.62, "HSE06-D3(BJ)": 1.49, "rev-vdW-DF2": 1.34, "RPBE": 1.55, "ωB97M-V on a cluster": 1.52}, {"member": "2, (*O)Si(OH)₃, bond to *O (a back bond)", "note": "Its own record lists a doubt.", "r²SCAN+rVV10": 1.66, "CCSD(T) on a cluster": 1.85, "HSE06-D3(BJ)": 1.77, "rev-vdW-DF2": 1.59, "RPBE": 1.66, "ωB97M-V on a cluster": 1.75}], "agreement": {"margin": 0.03, "all methods but CCSD(T) on a cluster and RPBE and ωB97M-V on a cluster": {"on_each_member's_sign": {"agree": 2, "disagree": 0}, "on_each_pair's_order": {"agree": 1, "disagree": 0}}, "all methods": {"on_each_member's_sign": {"agree": 2, "disagree": 0}, "on_each_pair's_order": {"agree": 1, "disagree": 0}}, "HSE06-D3(BJ) against r²SCAN+rVV10": {"on_each_member's_sign": {"agree": 2, "disagree": 0}, "on_each_pair's_order": {"agree": 1, "disagree": 0}, "mean_difference": 0.1, "mean_absolute_difference_as_percent_of_the_mean_size": 6.5, "mean_absolute_difference_in_changes_between_members_as_percent_of_their_mean_size": 7.7}, "rev-vdW-DF2 against r²SCAN+rVV10": {"on_each_member's_sign": {"agree": 2, "disagree": 0}, "on_each_pair's_order": {"agree": 1, "disagree": 0}, "mean_difference": -0.065, "mean_absolute_difference_as_percent_of_the_mean_size": 4.2, "mean_absolute_difference_in_changes_between_members_as_percent_of_their_mean_size": 3.8}, "CCSD(T) on a cluster against r²SCAN+rVV10": {"on_each_member's_sign": {"agree": 2, "disagree": 0}, "on_each_pair's_order": {"agree": 1, "disagree": 0}, "mean_difference": 0.205, "mean_absolute_difference_as_percent_of_the_mean_size": 13.4, "mean_absolute_difference_in_changes_between_members_as_percent_of_their_mean_size": 11.5}, "RPBE against r²SCAN+rVV10": {"on_each_member's_sign": {"agree": 2, "disagree": 0}, "on_each_pair's_order": {"agree": 1, "disagree": 0}, "mean_difference": 0.075, "mean_absolute_difference_as_percent_of_the_mean_size": 4.9, "mean_absolute_difference_in_changes_between_members_as_percent_of_their_mean_size": 57.7}, "ωB97M-V on a cluster against r²SCAN+rVV10": {"on_each_member's_sign": {"agree": 2, "disagree": 0}, "on_each_pair's_order": {"agree": 1, "disagree": 0}, "mean_difference": 0.105, "mean_absolute_difference_as_percent_of_the_mean_size": 6.9, "mean_absolute_difference_in_changes_between_members_as_percent_of_their_mean_size": 11.5}}}, {"quantity": "the largest rise on the whole way from the reactants to the products, any desorption included, in eV", "methods_and_checks": ["Plane-wave PAW DFT on slabs in VASP 6.6.1, with no zero-point terms. A learned potential proposed the structures, r²SCAN+rVV10 converged them, and any other method is a single point on those. Where 17 saddles from the same search were set against experiments, mostly for small molecules on silicon and metals, r²SCAN+rVV10's energy from the gas was off by 0.38 eV on average (70% of their mean size), and too low in 16. Against seven measured activation energies of eliminations from silanes, halodisilanes and germanes in the gas, r²SCAN+rVV10 with zero-point terms was off by 0.18 eV on average (8%), and missed our mark on the changes between like reactions (0.28 eV off, or about 100% of their mean size). On those molecules ωB97M-V (7%) and CCSD(T) (5%) met our marks. The highest step of one atom's removal didn't predict the measured activation energies of eight whole etches of Si and SiO₂, and missed our mark. Three of those, all by halogens or their atoms, had a stage for which no path to a stable product was found, and the other five were off by 0.8 eV on average (about 80%). These checks, and any counts of repeated searches, are from calculations in our DFT code, another code. The quickest 26 of 28 steps that were searched afresh in both codes had the same sort of outcome, though in one a search found only a part of the path. Their r²SCAN+rVV10 barriers and other energies differed by a mean 0.018 eV (under 2%), and by at most 0.05 eV but for two reaction energies (0.13 and 0.28 eV), whose searches probably found different products. The other 2 weren't compared. RPBE has no dispersion term, so can put a state that dispersion binds, as it does a large adsorbed molecule, far too high. The methods' agreement is therefore also counted without it. A value “on a cluster” is a hybrid's on the slab, corrected to the named method on a cluster that is cut from it, and so isn't independent of that hybrid's."], "members": [{"member": "1, (*O)₂Si(OH)₂, bond to *O (a back bond)", "note": "Its own record lists a doubt.", "r²SCAN+rVV10": 1.4, "CCSD(T) on a cluster": 1.62, "HSE06-D3(BJ)": 1.49, "rev-vdW-DF2": 1.34, "RPBE": 1.55, "ωB97M-V on a cluster": 1.52}, {"member": "2, (*O)Si(OH)₃, bond to *O (a back bond)", "note": "Its own record lists a doubt.", "r²SCAN+rVV10": 1.66, "CCSD(T) on a cluster": 1.85, "HSE06-D3(BJ)": 1.77, "rev-vdW-DF2": 1.59, "RPBE": 1.66, "ωB97M-V on a cluster": 1.75}], "agreement": {"margin": 0.03, "all methods but CCSD(T) on a cluster and RPBE and ωB97M-V on a cluster": {"on_each_member's_sign": {"agree": 2, "disagree": 0}, "on_each_pair's_order": {"agree": 1, "disagree": 0}}, "all methods": {"on_each_member's_sign": {"agree": 2, "disagree": 0}, "on_each_pair's_order": {"agree": 1, "disagree": 0}}, "HSE06-D3(BJ) against r²SCAN+rVV10": {"on_each_member's_sign": {"agree": 2, "disagree": 0}, "on_each_pair's_order": {"agree": 1, "disagree": 0}, "mean_difference": 0.1, "mean_absolute_difference_as_percent_of_the_mean_size": 6.5, "mean_absolute_difference_in_changes_between_members_as_percent_of_their_mean_size": 7.7}, "rev-vdW-DF2 against r²SCAN+rVV10": {"on_each_member's_sign": {"agree": 2, "disagree": 0}, "on_each_pair's_order": {"agree": 1, "disagree": 0}, "mean_difference": -0.065, "mean_absolute_difference_as_percent_of_the_mean_size": 4.2, "mean_absolute_difference_in_changes_between_members_as_percent_of_their_mean_size": 3.8}, "CCSD(T) on a cluster against r²SCAN+rVV10": {"on_each_member's_sign": {"agree": 2, "disagree": 0}, "on_each_pair's_order": {"agree": 1, "disagree": 0}, "mean_difference": 0.205, "mean_absolute_difference_as_percent_of_the_mean_size": 13.4, "mean_absolute_difference_in_changes_between_members_as_percent_of_their_mean_size": 11.5}, "RPBE against r²SCAN+rVV10": {"on_each_member's_sign": {"agree": 2, "disagree": 0}, "on_each_pair's_order": {"agree": 1, "disagree": 0}, "mean_difference": 0.075, "mean_absolute_difference_as_percent_of_the_mean_size": 4.9, "mean_absolute_difference_in_changes_between_members_as_percent_of_their_mean_size": 57.7}, "ωB97M-V on a cluster against r²SCAN+rVV10": {"on_each_member's_sign": {"agree": 2, "disagree": 0}, "on_each_pair's_order": {"agree": 1, "disagree": 0}, "mean_difference": 0.105, "mean_absolute_difference_as_percent_of_the_mean_size": 6.9, "mean_absolute_difference_in_changes_between_members_as_percent_of_their_mean_size": 11.5}}}, {"quantity": "the saddle's energy from the gas, in eV", "methods_and_checks": ["Plane-wave PAW DFT on slabs in VASP 6.6.1, with no zero-point terms. A learned potential proposed the structures, r²SCAN+rVV10 converged them, and any other method is a single point on those. Where 17 saddles from the same search were set against experiments, mostly for small molecules on silicon and metals, r²SCAN+rVV10's energy from the gas was off by 0.38 eV on average (70% of their mean size), and too low in 16. Against seven measured activation energies of eliminations from silanes, halodisilanes and germanes in the gas, r²SCAN+rVV10 with zero-point terms was off by 0.18 eV on average (8%), and missed our mark on the changes between like reactions (0.28 eV off, or about 100% of their mean size). On those molecules ωB97M-V (7%) and CCSD(T) (5%) met our marks. The highest step of one atom's removal didn't predict the measured activation energies of eight whole etches of Si and SiO₂, and missed our mark. Three of those, all by halogens or their atoms, had a stage for which no path to a stable product was found, and the other five were off by 0.8 eV on average (about 80%). These checks, and any counts of repeated searches, are from calculations in our DFT code, another code. The quickest 26 of 28 steps that were searched afresh in both codes had the same sort of outcome, though in one a search found only a part of the path. Their r²SCAN+rVV10 barriers and other energies differed by a mean 0.018 eV (under 2%), and by at most 0.05 eV but for two reaction energies (0.13 and 0.28 eV), whose searches probably found different products. The other 2 weren't compared. RPBE has no dispersion term, so can put a state that dispersion binds, as it does a large adsorbed molecule, far too high. The methods' agreement is therefore also counted without it. A value “on a cluster” is a hybrid's on the slab, corrected to the named method on a cluster that is cut from it, and so isn't independent of that hybrid's."], "members": [{"member": "1, (*O)₂Si(OH)₂, bond to *O (a back bond)", "note": "Its own record lists a doubt.", "r²SCAN+rVV10": 0.63, "CCSD(T) on a cluster": 0.9, "HSE06-D3(BJ)": 0.76, "rev-vdW-DF2": 0.62, "RPBE": 1.14, "ωB97M-V on a cluster": 0.8}, {"member": "2, (*O)Si(OH)₃, bond to *O (a back bond)", "note": "Its own record lists a doubt.", "r²SCAN+rVV10": 0.85, "CCSD(T) on a cluster": 1.12, "HSE06-D3(BJ)": 0.99, "rev-vdW-DF2": 0.82, "RPBE": 1.25, "ωB97M-V on a cluster": 1.01}], "agreement": {"margin": 0.03, "all methods but CCSD(T) on a cluster and RPBE and ωB97M-V on a cluster": {"on_each_member's_sign": {"agree": 2, "disagree": 0}, "on_each_pair's_order": {"agree": 1, "disagree": 0}}, "all methods": {"on_each_member's_sign": {"agree": 2, "disagree": 0}, "on_each_pair's_order": {"agree": 1, "disagree": 0}}, "HSE06-D3(BJ) against r²SCAN+rVV10": {"on_each_member's_sign": {"agree": 2, "disagree": 0}, "on_each_pair's_order": {"agree": 1, "disagree": 0}, "mean_difference": 0.135, "mean_absolute_difference_as_percent_of_the_mean_size": 18.2, "mean_absolute_difference_in_changes_between_members_as_percent_of_their_mean_size": 4.5}, "rev-vdW-DF2 against r²SCAN+rVV10": {"on_each_member's_sign": {"agree": 2, "disagree": 0}, "on_each_pair's_order": {"agree": 1, "disagree": 0}, "mean_difference": -0.02, "mean_absolute_difference_as_percent_of_the_mean_size": 2.7, "mean_absolute_difference_in_changes_between_members_as_percent_of_their_mean_size": 9.1}, "CCSD(T) on a cluster against r²SCAN+rVV10": {"on_each_member's_sign": {"agree": 2, "disagree": 0}, "on_each_pair's_order": {"agree": 1, "disagree": 0}, "mean_difference": 0.27, "mean_absolute_difference_as_percent_of_the_mean_size": 36.5, "mean_absolute_difference_in_changes_between_members_as_percent_of_their_mean_size": 0.0}, "RPBE against r²SCAN+rVV10": {"on_each_member's_sign": {"agree": 2, "disagree": 0}, "on_each_pair's_order": {"agree": 1, "disagree": 0}, "mean_difference": 0.455, "mean_absolute_difference_as_percent_of_the_mean_size": 61.5, "mean_absolute_difference_in_changes_between_members_as_percent_of_their_mean_size": 50.0}, "ωB97M-V on a cluster against r²SCAN+rVV10": {"on_each_member's_sign": {"agree": 2, "disagree": 0}, "on_each_pair's_order": {"agree": 1, "disagree": 0}, "mean_difference": 0.165, "mean_absolute_difference_as_percent_of_the_mean_size": 22.3, "mean_absolute_difference_in_changes_between_members_as_percent_of_their_mean_size": 4.5}}}, {"quantity": "the adsorption energy, in eV", "methods_and_checks": ["Plane-wave PAW DFT on slabs in VASP 6.6.1, with no zero-point terms. A learned potential proposed the structures, r²SCAN+rVV10 converged them, and any other method is a single point on those. Where 17 saddles from the same search were set against experiments, mostly for small molecules on silicon and metals, r²SCAN+rVV10's energy from the gas was off by 0.38 eV on average (70% of their mean size), and too low in 16. Against seven measured activation energies of eliminations from silanes, halodisilanes and germanes in the gas, r²SCAN+rVV10 with zero-point terms was off by 0.18 eV on average (8%), and missed our mark on the changes between like reactions (0.28 eV off, or about 100% of their mean size). On those molecules ωB97M-V (7%) and CCSD(T) (5%) met our marks. The highest step of one atom's removal didn't predict the measured activation energies of eight whole etches of Si and SiO₂, and missed our mark. Three of those, all by halogens or their atoms, had a stage for which no path to a stable product was found, and the other five were off by 0.8 eV on average (about 80%). These checks, and any counts of repeated searches, are from calculations in our DFT code, another code. The quickest 26 of 28 steps that were searched afresh in both codes had the same sort of outcome, though in one a search found only a part of the path. Their r²SCAN+rVV10 barriers and other energies differed by a mean 0.018 eV (under 2%), and by at most 0.05 eV but for two reaction energies (0.13 and 0.28 eV), whose searches probably found different products. The other 2 weren't compared. RPBE has no dispersion term, so can put a state that dispersion binds, as it does a large adsorbed molecule, far too high. The methods' agreement is therefore also counted without it. A value “on a cluster” is a hybrid's on the slab, corrected to the named method on a cluster that is cut from it, and so isn't independent of that hybrid's."], "members": [{"member": "1, (*O)₂Si(OH)₂, bond to *O (a back bond)", "note": "Its own record lists a doubt.", "r²SCAN+rVV10": -0.77, "CCSD(T) on a cluster": -0.71, "HSE06-D3(BJ)": -0.73, "rev-vdW-DF2": -0.71, "RPBE": -0.4, "ωB97M-V on a cluster": -0.72}, {"member": "2, (*O)Si(OH)₃, bond to *O (a back bond)", "note": "Its own record lists a doubt.", "r²SCAN+rVV10": -0.8, "CCSD(T) on a cluster": -0.73, "HSE06-D3(BJ)": -0.78, "rev-vdW-DF2": -0.77, "RPBE": -0.41, "ωB97M-V on a cluster": -0.75}], "agreement": {"margin": 0.03, "all methods but CCSD(T) on a cluster and RPBE and ωB97M-V on a cluster": {"on_each_member's_sign": {"agree": 2, "disagree": 0}, "on_each_pair's_order": {"agree": 0, "disagree": 0, "too_close_to_tell": 1}}, "all methods": {"on_each_member's_sign": {"agree": 2, "disagree": 0}, "on_each_pair's_order": {"agree": 0, "disagree": 0, "too_close_to_tell": 1}}, "HSE06-D3(BJ) against r²SCAN+rVV10": {"on_each_member's_sign": {"agree": 2, "disagree": 0}, "on_each_pair's_order": {"agree": 0, "disagree": 0, "too_close_to_tell": 1}, "mean_difference": 0.03, "mean_absolute_difference_as_percent_of_the_mean_size": 3.8, "mean_absolute_difference_in_changes_between_members_as_percent_of_their_mean_size": 66.7}, "rev-vdW-DF2 against r²SCAN+rVV10": {"on_each_member's_sign": {"agree": 2, "disagree": 0}, "on_each_pair's_order": {"agree": 0, "disagree": 0, "too_close_to_tell": 1}, "mean_difference": 0.045, "mean_absolute_difference_as_percent_of_the_mean_size": 5.7, "mean_absolute_difference_in_changes_between_members_as_percent_of_their_mean_size": 100.0}, "CCSD(T) on a cluster against r²SCAN+rVV10": {"on_each_member's_sign": {"agree": 2, "disagree": 0}, "on_each_pair's_order": {"agree": 0, "disagree": 0, "too_close_to_tell": 1}, "mean_difference": 0.065, "mean_absolute_difference_as_percent_of_the_mean_size": 8.3, "mean_absolute_difference_in_changes_between_members_as_percent_of_their_mean_size": 33.3}, "RPBE against r²SCAN+rVV10": {"on_each_member's_sign": {"agree": 2, "disagree": 0}, "on_each_pair's_order": {"agree": 0, "disagree": 0, "too_close_to_tell": 1}, "mean_difference": 0.38, "mean_absolute_difference_as_percent_of_the_mean_size": 48.4, "mean_absolute_difference_in_changes_between_members_as_percent_of_their_mean_size": 66.7}, "ωB97M-V on a cluster against r²SCAN+rVV10": {"on_each_member's_sign": {"agree": 2, "disagree": 0}, "on_each_pair's_order": {"agree": 0, "disagree": 0, "too_close_to_tell": 1}, "mean_difference": 0.05, "mean_absolute_difference_as_percent_of_the_mean_size": 6.4, "mean_absolute_difference_in_changes_between_members_as_percent_of_their_mean_size": 0.0}}}, {"quantity": "the reaction energy, in eV", "methods_and_checks": ["Plane-wave PAW DFT on slabs in VASP 6.6.1, with no zero-point terms. A learned potential proposed the structures, r²SCAN+rVV10 converged them, and any other method is a single point on those. Where 17 saddles from the same search were set against experiments, mostly for small molecules on silicon and metals, r²SCAN+rVV10's energy from the gas was off by 0.38 eV on average (70% of their mean size), and too low in 16. Against seven measured activation energies of eliminations from silanes, halodisilanes and germanes in the gas, r²SCAN+rVV10 with zero-point terms was off by 0.18 eV on average (8%), and missed our mark on the changes between like reactions (0.28 eV off, or about 100% of their mean size). On those molecules ωB97M-V (7%) and CCSD(T) (5%) met our marks. The highest step of one atom's removal didn't predict the measured activation energies of eight whole etches of Si and SiO₂, and missed our mark. Three of those, all by halogens or their atoms, had a stage for which no path to a stable product was found, and the other five were off by 0.8 eV on average (about 80%). These checks, and any counts of repeated searches, are from calculations in our DFT code, another code. The quickest 26 of 28 steps that were searched afresh in both codes had the same sort of outcome, though in one a search found only a part of the path. Their r²SCAN+rVV10 barriers and other energies differed by a mean 0.018 eV (under 2%), and by at most 0.05 eV but for two reaction energies (0.13 and 0.28 eV), whose searches probably found different products. The other 2 weren't compared. RPBE has no dispersion term, so can put a state that dispersion binds, as it does a large adsorbed molecule, far too high. The methods' agreement is therefore also counted without it. A value “on a cluster” is a hybrid's on the slab, corrected to the named method on a cluster that is cut from it, and so isn't independent of that hybrid's."], "members": [{"member": "1, (*O)₂Si(OH)₂, bond to *O (a back bond)", "note": "Its own record lists a doubt. It's to the lowest product found. The path's own is -0.23 eV in r²SCAN+rVV10.", "r²SCAN+rVV10": -0.37, "HSE06-D3(BJ)": -0.29, "rev-vdW-DF2": -0.31, "RPBE": 0.15}, {"member": "2, (*O)Si(OH)₃, bond to *O (a back bond)", "note": "Its own record lists a doubt. It's to the lowest product found. The path's own is +0.79 eV in r²SCAN+rVV10.", "r²SCAN+rVV10": 0.68, "HSE06-D3(BJ)": 0.7, "rev-vdW-DF2": 0.61, "RPBE": -0.15}], "agreement": {"margin": 0.03, "all methods but RPBE": {"on_each_member's_sign": {"agree": 2, "disagree": 0}, "on_each_pair's_order": {"agree": 1, "disagree": 0}}, "all methods": {"on_each_member's_sign": {"agree": 0, "disagree": 2}, "on_each_pair's_order": {"agree": 0, "disagree": 1}}, "HSE06-D3(BJ) against r²SCAN+rVV10": {"on_each_member's_sign": {"agree": 2, "disagree": 0}, "on_each_pair's_order": {"agree": 1, "disagree": 0}, "mean_difference": 0.05, "mean_absolute_difference_as_percent_of_the_mean_size": 9.5, "mean_absolute_difference_in_changes_between_members_as_percent_of_their_mean_size": 5.7}, "rev-vdW-DF2 against r²SCAN+rVV10": {"on_each_member's_sign": {"agree": 2, "disagree": 0}, "on_each_pair's_order": {"agree": 1, "disagree": 0}, "mean_difference": -0.005, "mean_absolute_difference_as_percent_of_the_mean_size": 12.4, "mean_absolute_difference_in_changes_between_members_as_percent_of_their_mean_size": 12.4}, "RPBE against r²SCAN+rVV10": {"on_each_member's_sign": {"agree": 0, "disagree": 2}, "on_each_pair's_order": {"agree": 0, "disagree": 1}, "mean_difference": -0.155, "mean_absolute_difference_as_percent_of_the_mean_size": 128.6, "mean_absolute_difference_in_changes_between_members_as_percent_of_their_mean_size": 128.6}}}]}